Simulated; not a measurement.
{"formula": "YFeC", "space_group": "P4_2/mmc", "property": "orbital make-up of the electronic states", "method": {"name": "r²SCAN, with Löwdin's projections of the states", "program": "our DFT code", "known_error": "In our tests on 61 crystals, our DFT code and VASP agreed within 0.05 eV on a centre and 1 point on a share nine times in ten, but another choice of orbitals often changes a share by 10 to 60% of itself, and typically moves a centre by 0.1 eV, or by 0.3 for an early metal's d and 0.7 for a metal's p."}, "notes": ["Our DFT code projects the states on free atoms' orbitals, made orthogonal by Löwdin's method, and our own script averages over energy, so counts and shares are approximate.", "A shell's centre is the mean energy of the middle 80% of its filled states, over all its element's atoms, and its marks are the means around their 10% and 90% points. Its count includes its share of the bonds, so a formally empty shell has one too.", "Energies are from the Fermi level, and states are counted down to −12 eV, or −17 for Y 4d and C 2p. A shell may have gaps between its marks, so its centre is a mean and needn't be a level. Weight in a distant band can pull a mark far out, and the centre too.", "Densities of states are of both spins, and are converged to about 5%, except beside narrow peaks and in dips. Those at the Fermi level are averaged over about 0.1 eV, so beside a steep edge they take in its tail.", "The rest of the states lies in shells that aren't named, such as most elements' outer s, or in no orbital, as between the atoms. Most metals' empty p shells aren't projected on, so their neighbours' counts and shares take in part of that weight.", "The d shell of Y is wide enough to take in part of the neighbours' states, so its weight in the filled states and at the Fermi level can be too high.", "The remaining notes are on the crystal's structure and ground state.", "r²SCAN puts the magnetic metals Cr, Fe and Co too low in energy beside many of their compounds, so one that has been made can seem unstable, most of all where that element is among its competing phases.", "r²SCAN can give a metal moments that are too large, or that the real one lacks, and can choose the wrong order."], "values": {"filled_shells": {"Y 4d": {"electrons_per_atom": 2.0, "centre_eV": null, "lower_mark_eV": null, "upper_mark_eV": -0.5}, "Fe 3d": {"electrons_per_atom": 6.6, "centre_eV": -2.05, "lower_mark_eV": -4.1, "upper_mark_eV": -0.4}, "C 2p": {"electrons_per_atom": 3.5, "centre_eV": -2.7, "lower_mark_eV": -4.5, "upper_mark_eV": -0.9}}, "states_at_the_fermi_level_per_eV_per_atom": 0.42, "mean_states_per_eV_per_atom_in_ranges_from_the_fermi_level": {"−1.5 to 0 eV": 0.95, "−0.3 to 0 eV": 0.73, "0 to 0.3 eV": null, "0 to 1.5 eV": 0.33}, "shares_at_the_fermi_level_percent": {"Y 4d": 38, "Fe 3d": 36, "C 2p": 13, "the rest": 13}, "states_at_the_fermi_level_per_eV_per_atom_of_its_element": {"Y 4d": 0.47, "Fe 3d": 0.45, "C 2p": 0.16}}, "structure": {"cell": {"a": 3.717, "c": 6.932}, "sites": [["Y", "2e", 0, 0, 0.25], ["Fe", "2b", 0.5, 0.5, 0], ["C", "2c", 0, 0.5, 0]], "relaxed_in": "r²SCAN", "starting_structure": "a guess, made by putting other elements into another crystal's structure, and relaxing or resizing it with learned potentials"}, "ground_state": {"method": "r²SCAN", "program": "our DFT code", "energy_above_hull_meV_per_atom": 26, "magnetic_order": "antiferromagnetic"}, "notes_on_the_results": {"notes": ["Part of Y 4d lies far down, among the s bands, which pull its lower mark down to −8.0 eV, and can pull its centre too, which comes out at −2.40 eV, so neither is given as a value.", "No value is given for the mean density of states from 0 to 0.3 eV, since the k-mesh may be too coarse for it.", "Within 1.5 eV of the Fermi level the density of states, per eV and atom and averaged over about 0.1 eV, is highest (1.24) at −1.15 eV. Within 1.5 eV of the Fermi level it is lowest (0.16) at +0.45 eV.", "The remaining notes are on the crystal's structure and ground state.", "The search for the ground state also went on from the structure and moments of another calculation of this crystal, which had ended lower than its usual starts, and whose times aren't counted here. That calculation began from its own structure, in space group P4_2/mmc, which may have been a measured one."]}, "run_times": {"this_property": ["Our DFT code, r²SCAN single point with density of states (24 atoms, 5×5×5 k-mesh, 810-point k-mesh for the density of states, spin-polarised): 3.5 min on 4 vCPUs (Intel Xeon)."]}}